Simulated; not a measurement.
{"formula": "BiCu2AlSe4", "space_group": "I-42m", "property": "refractive index and optical absorption", "method": {"name": "r²SCAN with spin–orbit coupling, by independent particles, with the shift that would give HSE06's gap without the coupling, and without excitons, local fields or phonons", "program": "dft", "known_error": "In our tests it missed 15 measured gaps of compounds of Tl, Pb or Bi by 0.4 eV on average, mostly too low, and eight refractive indices were 4% too high."}, "notes": ["Each transition is smeared by 0.1 eV, which limits how well an onset is placed.", "The remaining notes are on the crystal's structure and ground state.", "The ground state's two gaps alone don't show whether spin–orbit coupling has inverted the bands.", "r²SCAN+rVV10 puts Cu's and Ag's filled d levels too high, so such a compound's gap is typically 0.6 to 1.1 eV too narrow, and can close.", "With spin–orbit coupling a gap in r²SCAN+rVV10 is usually too narrow, unless the bands are inverted, so it needn't be nearer the real one than the gap without."], "caution": "Some of these results are doubtful; see the notes after them.", "structure": {"cell": {"a": 5.896, "c": 11.106}, "sites": [["Bi", "2a", 0, 0, 0], ["Cu", "4d", 0, 0.5, 0.25], ["Al", "2b", 0, 0, 0.5], ["Se", "8i", 0.2176, 0.2176, 0.359]], "relaxed_in": "r²SCAN+rVV10", "starting_structure": "a calculated one from the Alexandria database"}, "values": {"refractive_index_at_long_wavelengths": 3.19, "electronic_permittivity": 10.2, "refractive_index_at_589_nm": 2.96, "refractive_index_at_589_nm_by_polarisation": {"across c": 2.76, "along c": 3.38}, "birefringence_at_long_wavelengths": 0.337, "birefringence_at_589_nm": 0.62, "abbe_number": null, "onset_of_direct_absorption_at_1_per_μm_eV": 1.28, "onset_above_band_gap_eV": 0.77, "onset_of_direct_absorption_at_10_per_μm_eV": 1.6, "direct_absorption_at_589_nm_per_μm": 19, "efficiency_of_an_ideal_solar_cell_0.5_μm_thick_by_direct_absorption_percent": 7.9}, "ground_state": {"method": "r²SCAN+rVV10", "program": "dft", "energy_above_hull_meV_per_atom": 87, "magnetic_order": "none"}, "notes_on_the_results": {"notes": ["Every transition is moved up by 0.71 eV, which without the coupling would make the least direct gap 1.46 eV, as in HSE06. The coupling narrows r²SCAN's least direct gap by 0.18 eV, to 0.56 eV, which the shift makes 1.28 eV. It narrows r²SCAN's band gap by 0.28 eV, and the same change turns the 0.79 eV in HSE06 into 0.51 eV.", "Up to 8 eV, the mean ε₂, smoothed by 0.1 eV, has 5 peaks, of which the lowest in energy and the most prominent are 9.1 at 1.8 eV, 7.3 at 3.0 eV, 9.2 at 5.2 eV and 8.3 at 6.5 eV.", "Light of 589 nm lies above the direct gap, so the index there is the real part of a complex one, which we haven't tested and which can change fast with the wavelength. The mean index doesn't rise from 656 nm to 486, where it is 3.11 and 2.96, so it has no Abbe number.", "Sunlight (AM1.5G) offers 66.5 mA/cm² above the band gap of 0.51 eV, of which a film 500 nm thick on a mirror, with no reflection at its front, absorbs 36.4 by direct transitions. With only the radiative loss of a perfect absorber with that gap, a film's efficiency would be 7.9%. With so indirect a gap a real film also absorbs with a phonon's help, as silicon does, and could be far more efficient. That is as uncertain as the absorption near the edge.", "Without the coupling, by the same functional and shift, absorption would reach 1 per μm at 1.67 eV, which is 0.88 eV above its band gap of 0.79 eV; at 589 nm the absorption would be 5.4 per μm and the index 3.56; a film's efficiency would be 10.7%.", "The shift exceeds the unshifted direct gap with the coupling, so the strength of the absorption near the edge is uncertain.", "HSE06's own gap with the coupling is 0.40 eV, where this spectrum takes 0.51."]}, "run_times": {"this_property": ["r²SCAN single point, 2 runs (8 atoms): 10 s (75 k-points) and 14 s (200 k-points) on 4 vCPUs (AMD EPYC).", "r²SCAN single point with band energies, 2 runs (8 atoms, 147 k-points): 9 s (bands at 11 k-points) and 25 s (bands at 70 k-points) on 4 vCPUs (AMD EPYC).", "HSE06 single point with band energies (8 atoms, 75 k-points, bands at 4 k-points): 37 s on 16 vCPUs (AMD EPYC).", "HSE06 single point (8 atoms, 75 k-points): 38 s on 16 vCPUs (AMD EPYC).", "r²SCAN+SOC single point with band energies (8 atoms, 75 k-points, with a search for the band edges over many further k-points): 16 s on 16 vCPUs (AMD EPYC).", "r²SCAN+SOC ground state and band symmetries (8 atoms, 6×6×6 k-mesh): 40 s on 16 vCPUs (AMD EPYC).", "r²SCAN+SOC single point with independent-particle optics (8 atoms, 147 k-points, 9,408-point k-mesh for the optics, 72 empty bands): 19 min on 32 vCPUs (AMD EPYC).", "r²SCAN single point with independent-particle optics (8 atoms, 147 k-points, 9,408-point k-mesh for the optics, 36 empty bands): 4.1 min on 16 vCPUs (AMD EPYC).", "r²SCAN single point with independent-particle optics (8 atoms, 200 k-points, 36 empty bands, k·p interpolation between the k-points): 5.2 min on 4 vCPUs (AMD EPYC).", "Together these used 12 vCPU-hours."]}}